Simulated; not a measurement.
{"formula": "Fe2OBr2", "space_group": "Fddd", "property": "band gap", "method": {"name": "HSE06, without phonons or spin–orbit coupling", "program": "dft", "known_error": "In our tests on 44 magnetic insulators of 3d metals, HSE06 missed the measured gap, mostly an edge of absorption, by 0.7 eV on average, and was usually too wide."}, "notes": ["HSE06's band edges were sought on its k-mesh, at points where the ground state's bands lie at or near their edges, and where its own levels pointed to a narrower gap. So a place that symmetry doesn't fix is usually taken from those bands, and is only rough.", "Excitations within a partly filled d shell can absorb light far below this gap.", "Coordinates of k are in the reciprocal axes of the conventional cell.", "The remaining notes are on the crystal's structure and ground state.", "r²SCAN+U can choose the wrong magnetic order, or give one to a crystal that really has none."], "caution": "The crystal's structure or ground state is in some doubt; see the notes after the results.", "structure": {"origin_choice": 2, "cell": {"a": 6.649, "b": 10.247, "c": 11.043}, "sites": [["Fe", "16c", 0, 0, 0], ["O", "8a", 0.125, 0.125, 0.125], ["Br", "16f", 0.125, 0.4493, 0.125]], "relaxed_in": "r²SCAN+U (U = 2.5 eV on Fe)", "starting_structure": "a calculated one from the Alexandria database"}, "values": {"band_gap_eV": 3.19, "gap_type": "indirect, but nearly direct", "valence_top_at": "near k = (0.23, 1, 0.18)", "conduction_bottom_at": "Γ", "least_direct_gap_eV": 3.21, "least_direct_gap_at": "zone-boundary point k = (0, 1, 0)", "sizes_of_the_largest_moments_within_atomic_spheres_μB": {"Fe": 3.39}}, "ground_state": {"method": "r²SCAN+U", "program": "dft", "energy_above_hull_meV_per_atom": 49, "band_gap_eV": 2.64, "magnetic_order": "antiferromagnetic"}, "notes_on_the_results": {"notes": ["The remaining notes are on the crystal's structure and ground state.", "The lowest calculated mixture of competing phases rests on the fitted energy of Fe, with which that metal's compounds are usually off by 0.1 eV for each of its atoms, and seldom by over 0.3. Alloys and other metal-rich compounds of Fe are left out in r²SCAN+U, and one of them might lower the mixture."]}, "run_times": {"this_property": ["HSE06 single point with band energies (10 atoms, 32 k-points, bands at 2 k-points, spin-polarised): 22 s on 16 vCPUs (AMD EPYC)."]}}